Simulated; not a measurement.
{"formula": "Sr2ZnGe2OS6", "space_group": "P-42_1m", "property": "dielectric response", "method": {"name": "r²SCAN perturbation theory, at 0 K", "program": "dft", "known_error": "In our tests against measurements, in r²SCAN, electronic permittivities of main-group and closed-shell compounds were typically 4% too high (65 crystals), and static ones under 20 were 4% off (85, mostly measured at room temperature)."}, "notes": ["The indices and the reflectance, at normal incidence, hold well below the gap and above the vibrations, and the polarisability is by Clausius and Mossotti's relation. A single permittivity is a mean over directions, and the single index and the reflectance follow from the mean electronic permittivity. The principal indices are listed lowest first, and the birefringence is their spread.", "Tensors have x along a and y in the plane of a and b, and a Born tensor is that of the atom at its site's listed position, with a row for each direction of the field. An element's sites are numbered in the structure's order.", "The listed frequencies are harmonic, at Γ and transverse, with each degenerate set given once. Stability away from Γ wasn't calculated.", "The static permittivity is for a cell that keeps its shape, so it leaves out any part from a piezoelectric strain.", "The remaining notes are on the crystal's structure and ground state.", "The gap in r²SCAN is typically 20 to 30% too narrow, by our tests."], "values": {"static_permittivity": 8.48, "electronic_permittivity": 4.49, "ionic_permittivity": 3.99, "refractive_index": 2.12, "principal_refractive_indices": [2.096, 2.096, 2.164], "birefringence": 0.068, "reflectance_below_the_gap": 0.129, "electronic_polarisability_Å3_per_formula_unit": 35.5, "static_permittivity_tensor": [[8.28, 0, 0], [0, 8.28, 0], [0, 0, 8.87]], "electronic_permittivity_tensor": [[4.39, 0, 0], [0, 4.39, 0], [0, 0, 4.68]], "born_charges_e": [{"site": "Sr", "mean": 2.51, "tensor": [[2.42, 0.11, -0.08], [0.11, 2.42, -0.08], [0.07, 0.07, 2.68]]}, {"site": "Zn", "mean": 2.03, "tensor": [[2.23, 0.07, 0], [-0.07, 2.23, 0], [0, 0, 1.63]]}, {"site": "Ge", "mean": 2.95, "tensor": [[2.92, -0.07, -0.04], [-0.07, 2.92, -0.04], [-0.19, -0.19, 3.01]]}, {"site": "O", "mean": -2.48, "tensor": [[-2.75, 1.36, 0], [1.36, -2.75, 0], [0, 0, -1.93]]}, {"site": "S1", "mean": -1.68, "tensor": [[-1.35, -0.11, 0.09], [-0.11, -1.35, 0.09], [0.1, 0.1, -2.34]]}, {"site": "S2", "mean": -1.78, "tensor": [[-1.52, -0.42, 0], [-0.36, -2.21, -0.07], [0.04, 0.04, -1.6]]}], "infrared_active_frequencies_cm-1": [61, 80, 84, 108, 109, 119, 130, 135, 144, 144, 157, 165, 180, 183, 197, 219, 264, 268, 292, 304, 317, 367, 379, 393, 421, 429, 447, 686], "permittivity_that_each_adds": [0.02, 0.05, 0.0, 0.06, 0.02, 0.24, 0.92, 0.08, 0.06, 0.0, 0.42, 0.28, 0.04, 0.0, 0.01, 0.68, 0.0, 0.15, 0.0, 0.0, 0.13, 0.09, 0.31, 0.0, 0.01, 0.02, 0.24, 0.13], "other_optical_frequencies_cm-1": [63, 76, 92, 96, 96, 104, 129, 136, 149, 162, 182, 190, 191, 200, 257, 282, 292, 301, 391, 395, 421, 422, 446], "highest_polar_longitudinal_frequency_cm-1": 703}, "structure": {"cell": {"a": 9.443, "c": 6.205}, "sites": [["Sr", "4e", 0.1584, 0.6584, 0.4998], ["Zn", "2a", 0, 0, 0], ["Ge", "4e", 0.3735, 0.8735, 0.0768], ["O", "2c", 0, 0.5, 0.8047], ["S", "4e", 0.3658, 0.8658, 0.7306], ["S", "8f", 0.0625, 0.1759, 0.7568]], "relaxed_in": "r²SCAN", "starting_structure": "a measured one from the Crystallography Open Database"}, "ground_state": {"method": "r²SCAN", "program": "dft", "energy_above_hull_meV_per_atom": 0, "magnetic_order": "none"}, "notes_on_the_results": {"notes": ["Of the 3.99 that the ions add to the mean permittivity, 0.92 comes from the vibration at 130 cm⁻¹ (kinetic energy 64% Sr, 16% S and 16% Ge), 0.68 from that at 219 cm⁻¹ (65% S, 17% Ge and 11% Sr) and 0.42 from that at 157 cm⁻¹ (59% S, 20% Zn and 11% Sr). The lowest vibration that adds 0.1 or more is at 119 cm⁻¹ (39% Zn, 28% S, 16% Sr and 15% Ge), and adds 0.24. The polar vibrations' mean frequency, weighted by what each adds and taken over inverse squares, is 169 cm⁻¹. That leaves out those under 108 cm⁻¹, which together add only 0.07.", "The lowest optical vibration's kinetic energy is 28% Ge, 25% Sr, 24% S, 11% Zn and 11% O, and the highest one's 92% O."]}, "run_times": {"this_property": ["r²SCAN DFPT Γ-point phonons, permittivity and Born charges with their ground state (24 atoms, 24 k-points, further k-points of its own for the field's response): 96 s on 16 vCPUs (AMD EPYC)."]}}